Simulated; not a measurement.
{"formula": "C11H12N4S2", "space_group": "P-1", "property": "relaxed structure and formation energy", "method": {"name": "r²SCAN+rVV10", "program": "dft", "known_error": "On molecular and organic crystals with hydrogen in our tests, none with a Hubbard U, it put 14 formation energies 0.1 eV per atom below their measured enthalpies, and made volumes 5% too small, on average. Its competing phases and elements may have used any of our builds. Put on one zero, their energies agreed within 0.13 meV per atom in nine of ten, but about one magnetic run in fifty ended in another state."}, "notes": ["The hull is built from a list of measured and predicted phases of these elements, in the same method. Most of those were relaxed by a learned potential and then loosely by DFT, which in a few left the potential's cell as it was.", "The formation energy leaves out zero-point energy, which matters with so much hydrogen, and in our tests those of compounds rich in N–H bonds lay 0.06 to 0.19 eV per atom below their measured enthalpies.", "The cohesive energy is relative to free atoms, and not to free molecules.", "An organic compound can lie far above the hull and still keep, since its bonds change only over high barriers.", "The groups are judged by their atoms' distances, and leave out bonds to metals.", "A label such as C1 counts that element's sites, in the structure's order.", "The formation energy is relative to graphite, H₂ molecules, N₂ molecules and orthorhombic S₈.", "Our list of phases has no other structure of this formula, so none was compared.", "In a crystal of molecules, the gap in r²SCAN+rVV10 was typically 35 to 45% narrower than by G₀W₀ in our tests."], "values": {"formation_energy_eV_per_atom": 0.018, "energy_above_hull_meV_per_atom": 237, "cohesive_energy_eV_per_atom": 4.75, "band_gap_eV": 2.11, "gap_is_direct": false, "least_direct_gap_eV": 2.21, "density_g_per_cm3": 1.49, "volume_Å3_per_atom": 10.13, "magnetic_order": "none", "covalent_groups_of_non_metals_per_formula_unit": {"C11H12N4S2": 1}, "dimensions_of_bonding": 0, "is_polar": false, "nearest_neighbours_Å": {"H–N": 1.03, "C–H": 1.08, "C–N": 1.29, "N–N": 1.36, "C–C": 1.38, "C–S": 1.69}, "neighbours": {"C1": "1 H at 1.09 Å, 1 N at 1.29 Å and 1 C at 1.44 Å (N–C–C 122°)", "C2": "2 N at 1.34 and 1.38 Å (103° apart) and 1 S at 1.69 Å", "C3, C5, C6 and C10": "1 H at 1.08 to 1.09 Å and 2 C at 1.38 to 1.40 Å (C–C–C 120 to 121°)", "C4": "3 C (2 at 1.40 and 1 at 1.44 Å)", "C7": "3 H at 1.09 Å and 1 S at 1.79 Å", "C8": "2 C at 1.40 Å (119° apart) and 1 S at 1.74 Å", "C9": "2 N at 1.30 and 1.38 Å and 1 C at 1.47 Å", "C11": "3 H at 1.09 Å and 1 C at 1.47 Å", "H1, H2, H3, H4, H6, H7, H8, H9, H10, H11 and H12": "1 C at 1.08 to 1.09 Å", "H5": "1 N at 1.03 Å, facing 1 S at 2.30 Å (N–H···S 174°)", "N1 and N4": "1 C at 1.29 to 1.30 Å and 1 N at 1.36 to 1.37 Å (C–N–N 105 to 117°)", "N2": "1 N at 1.37 Å and 2 C at 1.38 Å", "N3": "1 H at 1.03 Å, 1 C at 1.34 Å and 1 N at 1.36 Å (C–N–N 114°)", "S1": "1 C at 1.69 Å", "S2": "2 C at 1.74 and 1.79 Å (104° apart)"}, "lowest_mixture_of_other_formulas": [{"formula": "(NH4)2S", "space_group": "Fm-3m", "share_of_atoms": 0.443, "formation_energy_eV_per_atom": -0.377, "structure_is_from": "OQMD"}, {"formula": "C", "share_of_atoms": 0.356}, {"formula": "C3H6N6", "space_group": "P2_1/c", "share_of_atoms": 0.115, "formation_energy_eV_per_atom": -0.23}, {"formula": "(NH4)2S5", "space_group": "P2_1/c", "share_of_atoms": 0.086, "formation_energy_eV_per_atom": -0.3, "structure_is_from": "the Materials Project"}], "energy_above_that_mixture_meV_per_atom": 237}, "structure": {"cell": {"a": 7.522, "b": 9.583, "c": 9.315, "alpha": 75.97, "beta": 71.97, "gamma": 68.54}, "sites": [["C", "2i", 0.0391, 0.0837, 0.2355], ["C", "2i", 0.0754, 0.6886, 0.5642], ["C", "2i", 0.0594, 0.8323, 0.1844], ["C", "2i", 0.1233, 0.9597, 0.1476], ["C", "2i", 0.1427, 0.7194, 0.0928], ["C", "2i", 0.2754, 0.9694, 0.0163], ["C", "2i", 0.2669, 0.4686, 0.9028], ["C", "2i", 0.294, 0.7306, 0.9612], ["C", "2i", 0.3364, 0.7698, 0.4559], ["C", "2i", 0.3611, 0.8566, 0.9252], ["C", "2i", 0.4629, 0.8662, 0.4187], ["H", "2i", 0.0575, 0.1768, 0.714], ["H", "2i", 0.0888, 0.1824, 0.1871], ["H", "2i", 0.0917, 0.6215, 0.125], ["H", "2i", 0.1152, 0.5264, 0.8937], ["H", "2i", 0.201, 0.511, 0.4325], ["H", "2i", 0.2722, 0.4151, 0.0197], ["H", "2i", 0.3251, 0.0681, 0.9862], ["H", "2i", 0.339, 0.384, 0.8258], ["H", "2i", 0.3762, 0.9853, 0.3974], ["H", "2i", 0.4186, 0.166, 0.6817], ["H", "2i", 0.4786, 0.8654, 0.8239], ["H", "2i", 0.5283, 0.8521, 0.5131], ["N", "2i", 0.0874, 0.9223, 0.6349], ["N", "2i", 0.1567, 0.798, 0.5611], ["N", "2i", 0.2159, 0.5999, 0.4659], ["N", "2i", 0.3751, 0.6485, 0.3973], ["S", "2i", 0.148, 0.3297, 0.3433], ["S", "2i", 0.4074, 0.598, 0.8345]], "relaxed_in": "r²SCAN+rVV10", "before_relaxation": {"source": "a measured one from the Crystallography Open Database", "space_group": "P-1", "cell": {"a": 7.787, "b": 9.598, "c": 9.604, "alpha": 76.61, "beta": 70.6, "gamma": 68.57}, "sites": [["C", "2i", 0.0461, 0.0874, 0.2306], ["C", "2i", 0.0676, 0.6885, 0.5657], ["C", "2i", 0.0695, 0.8358, 0.1799], ["C", "2i", 0.1295, 0.9625, 0.1416], ["C", "2i", 0.15, 0.7221, 0.0898], ["C", "2i", 0.2741, 0.972, 0.0103], ["C", "2i", 0.2776, 0.465, 0.903], ["C", "2i", 0.293, 0.7331, 0.9584], ["C", "2i", 0.3237, 0.7666, 0.4654], ["C", "2i", 0.3554, 0.8591, 0.9205], ["C", "2i", 0.4492, 0.8608, 0.4344], ["H", "2i", 0.0262, 0.1727, 0.7326], ["H", "2i", 0.0818, 0.1743, 0.1941], ["H", "2i", 0.1084, 0.6378, 0.1172], ["H", "2i", 0.1464, 0.5136, 0.9011], ["H", "2i", 0.1954, 0.5236, 0.4458], ["H", "2i", 0.2824, 0.4251, 0.0035], ["H", "2i", 0.3162, 0.0561, 0.9831], ["H", "2i", 0.335, 0.3843, 0.8423], ["H", "2i", 0.3784, 0.9647, 0.4124], ["H", "2i", 0.4427, 0.1702, 0.6492], ["H", "2i", 0.4527, 0.8669, 0.8339], ["H", "2i", 0.4932, 0.8489, 0.52], ["N", "2i", 0.0745, 0.9206, 0.6429], ["N", "2i", 0.1467, 0.7947, 0.5671], ["N", "2i", 0.2053, 0.602, 0.4672], ["N", "2i", 0.3639, 0.6484, 0.4031], ["S", "2i", 0.1502, 0.3292, 0.3428], ["S", "2i", 0.4056, 0.5987, 0.8325]]}}, "measured": ["Measured at an unlisted temperature: a = 7.787 Å, b = 9.598 Å, c = 9.604 Å, α = 76.61°, β = 70.60° and γ = 68.57° (Sarojini et al., Acta Crystallographica E, 2013; COD 2237943). The relaxed volume is 6.0% smaller. In the measured cell, the relaxed fractional coordinates put every atom but H within 0.17 Å of its measured place, and every H within 0.31 Å. A measured place of H is often rough, above all where it was found with X-rays, which hardly see H and put it too near the atom that it is bonded to."], "notes_on_the_results": {"notes": ["DFT reaches this structure both by itself and after a learned potential has taken the relaxation's first steps. No distortion of lower symmetry was looked for, except any that an order of spins or orbitals brings, so the crystal may be unstable against one.", "Its volume ends 6% smaller than in the measured structure from which it began. The calculation leaves out thermal and zero-point expansion.", "The strongest bonds, judged by their lengths, form separate C₁₁H₁₂N₄S₂ groups, and the shortest contact between those is H–H at 2.28 Å. Between atoms other than H it is N–N at 3.01 Å.", "No moments survive from a start with parallel spins.", "The band gap is indirect, from Γ to a point near k = (0.53, 0.23, 0.07). The least direct gap lies at a point near k = (0.3, 0, 0.11). Here k is in the reciprocal axes of the conventional cell."]}, "run_times": {"relaxation_and_ground_state": ["The learned potential PET-MAD, first guess at the structure, which DFT may not use (58 atoms): 53 s on 4 vCPUs (AMD EPYC).", "r²SCAN+rVV10 single point, 2 runs (58 atoms, 18 k-points, spin-polarised): 11 to 14 s each on 16 vCPUs (AMD EPYC).", "r²SCAN+rVV10 relaxation, 5 runs (58 atoms): from 7 s (18 k-points, 2 steps) to 30 s (18 k-points, 13 steps) on 16 vCPUs (AMD EPYC), summing to 1.8 min.", "r²SCAN+rVV10 single point with band energies, 3 runs (58 atoms, 18 k-points): from 10 s (bands at 15 k-points) to 31 s (bands at 93 k-points) on 16 vCPUs (AMD EPYC), summing to 59 s.", "Together these used 54 vCPU-minutes."]}}